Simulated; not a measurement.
{"formula": "C12H10CdCl2N6S2", "space_group": "P2/c", "property": "refractive index and optical absorption", "method": {"name": "r²SCAN+rVV10 by independent particles, moved to HSE06's gap, without excitons, local fields, phonons or spin–orbit coupling", "program": "dft", "known_error": "In our tests on 54 crystals with direct gaps over 1.2 eV, it missed the refractive index measured below the gap by 3% on average, while Abbe numbers were about a quarter too high, and absorption near the edge was often only half the measured."}, "notes": ["Local fields would lower the index and the absorption most for light polarised perpendicular to its chains.", "The onsets share the error of HSE06's gap. In our tests on 150 semiconductors to which it gave 1 to 4 eV, HSE06 missed the measured gap by 0.3 eV on average, and was up to about 1 eV too narrow in ionic ones.", "Coordinates of k are in the reciprocal axes of the conventional cell."], "caution": "The crystal's structure or ground state is in some doubt; see the notes after the results.", "structure": {"cell": {"a": 14.583, "b": 3.846, "c": 16.332, "beta": 116.4}, "sites": [["Cd", "2e", 0, 0.0154, 0.25], ["C", "4g", 0.1878, 0.0919, 0.597], ["C", "4g", 0.25, 0.1785, 0.3407], ["C", "4g", 0.277, 0.1765, 0.6725], ["C", "4g", 0.2807, 0.153, 0.0238], ["C", "4g", 0.3703, 0.0913, 0.6727], ["C", "4g", 0.3723, -0.0729, 0.597], ["N", "4g", 0.1675, 0.0537, 0.3056], ["N", "4g", 0.1924, 0.0694, 0.0258], ["N", "4g", 0.4597, 0.1379, 0.7549], ["H", "4g", 0.1125, 0.1457, 0.5919], ["H", "4g", 0.1255, 0.1483, 0.9709], ["H", "4g", 0.2754, 0.3, 0.7315], ["H", "4g", 0.2753, 0.2859, 0.9634], ["H", "4g", 0.4442, -0.1428, 0.5968], ["S", "4g", 0.3643, 0.337, 0.3901], ["Cl", "4g", 0.0125, 0.4755, 0.8729]], "relaxed_in": "r²SCAN+rVV10", "starting_structure": "a measured one from the Crystallography Open Database"}, "values": {"refractive_index_at_long_wavelengths": 2.03, "electronic_permittivity": 4.11, "refractive_index_at_589_nm": 1.69, "refractive_index_at_589_nm_by_polarisation": {"along c": 1.15, "along b": 1.6, "perpendicular to the bc plane": 2.17}, "birefringence_at_long_wavelengths": 0.528, "birefringence_at_589_nm": 1.019, "abbe_number": null, "onset_of_direct_absorption_at_1_per_μm_eV": 1.44, "onset_above_band_gap_eV": 0.3, "onset_of_direct_absorption_at_10_per_μm_eV": 1.5, "direct_absorption_at_589_nm_per_μm": 0, "efficiency_of_an_ideal_solar_cell_0.5_μm_thick_by_direct_absorption_percent": 17.4}, "ground_state": {"method": "r²SCAN+rVV10", "program": "dft", "energy_above_hull_meV_per_atom": 295, "magnetic_order": "none"}, "notes_on_the_results": {"notes": ["Every transition is moved up by 0.68 eV, which makes the least direct gap 1.44 eV, as in HSE06. The band gap in HSE06 is 1.14 eV, and without phonons nothing is absorbed between the two.", "The transition across r²SCAN+rVV10's least direct gap, at a point near k = (0.45, 0.08, −0.01), is weak: its Kane energy 2|p|²/m is 0.01 eV, as a mean over polarisations. Several states lie at each end, and the Kane energy is summed over those at one end. The first transition at that point whose mean Kane energy is 1 eV or more lies 2.66 eV higher. But absorption is strong just above that gap, so the transition across the least direct gap doesn't describe the edge.", "Some polarisation reaches 1 per μm at 1.44 eV, and at 1.60 eV all of them do, a spread of 0.16 eV. The first polarisation lies at 8° from c and the last along b, 90° apart.", "Up to 8 eV, the mean ε₂, smoothed by 0.1 eV, has peaks of 3.5 at 1.6 eV, 0.64 at 2.6 eV, 3.7 at 4.2 eV and 6.9 at 6.3 eV.", "The mean index rises by 0.5136 from 656 to 486 nm, for an Abbe number of 1.4, which doesn't count, since the crystal absorbs at or near those wavelengths.", "Sunlight (AM1.5G) offers 43.0 mA/cm² above the band gap of 1.14 eV, of which a film 500 nm thick on a mirror, with no reflection at its front, absorbs 22.8 by direct transitions. With only the radiative loss of a perfect absorber with that gap, a film's efficiency would be 17.4%. With so indirect a gap a real film also absorbs with a phonon's help, as silicon does, and could be far more efficient.", "The remaining notes are on the crystal's structure and ground state.", "The crystal's relaxation moved far from the starting structure.", "In r²SCAN+rVV10, a gap as narrow as this crystal's is often half the real one, or less."]}, "run_times": {"this_property": ["HSE06 single point with band energies (66 atoms, 15 k-points, bands at 9 k-points): 59 s on 32 vCPUs (AMD EPYC).", "r²SCAN+rVV10 single point with independent-particle optics (66 atoms, 48 k-points, 24-point k-mesh for the optics, 316 bands, k·p interpolation between the k-points): 83 s on 16 vCPUs (AMD EPYC).", "r²SCAN+rVV10 single point with independent-particle optics (66 atoms, 48 k-points, 1 k-point for the optics, 82 empty bands): 52 s on 16 vCPUs (AMD EPYC).", "Together these used 67 vCPU-minutes."]}}